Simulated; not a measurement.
{"formula": "PdAgZn4", "space_group": "Cmmm", "property": "relaxed structure and formation energy", "method": {"name": "r²SCAN", "program": "our DFT code", "known_error": "On alloys and other crystals with few anions or none in our tests, it missed measured formation enthalpies by 0.05 eV per atom and volumes by 1.5% on average. Its competing phases and elements may have used any of our builds. Put on one zero, their energies agreed within 0.13 meV per atom in nine of ten, but about one magnetic run in fifty ended in another state."}, "notes": ["A learned potential took the relaxation's first steps, and DFT finished it. No distortion of lower symmetry was looked for, except any that an order of spins or orbitals brings, so the crystal may be unstable against one.", "The hull is built from a list of measured and predicted phases of these elements, in the same method. Most of those were relaxed by a learned potential and then loosely by DFT, which in a few left the potential's cell as it was.", "In our tests the cohesive energies of 22 transition metals missed by 0.4 eV per atom on average, and a compound carries its elements' errors in proportion.", "The states at the Fermi level are averaged over about 0.1 eV.", "A label such as Zn1 counts that element's sites, in the structure's order.", "The formation energy is relative to fcc Pd (ferromagnetic in r²SCAN, unlike the real metal; the moments lower that metal by about 10 meV per Pd atom), fcc Ag and hcp Zn.", "Our list of phases has no other structure of this formula, so none was compared."], "values": {"formation_energy_eV_per_atom": -0.218, "energy_above_hull_meV_per_atom": 49, "cohesive_energy_eV_per_atom": 2.36, "band_gap_eV": 0.0, "states_at_fermi_level_per_eV_per_atom": 0.23, "unenhanced_sommerfeld_coefficient_mJ_per_K2_per_mol_of_atoms": 0.54, "density_g_per_cm3": 9.13, "volume_Å3_per_atom": 14.42, "magnetic_order": "none", "dimensions_of_bonding": 3, "is_polar": false, "nearest_neighbours_Å": {"Zn–Zn": 2.61, "Ag–Zn": 2.66, "Pd–Zn": 2.66}, "neighbours": {"Pd": "10 Zn (4 at 2.66, 4 at 2.69 and 2 at 2.94 Å) and 4 Ag at 3.11 Å", "Ag": "10 Zn (4 at 2.66, 4 at 2.68 and 2 at 2.98 Å) and 4 Pd at 3.11 Å", "Zn1": "9 Zn (4 at 2.61 to 2.63 and 5 at 3.08 to 3.11 Å), 2 Ag at 2.68 Å and 3 Pd (2 at 2.69 and 1 at 2.94 Å)", "Zn2": "9 Zn (4 at 2.63 to 2.65 and 5 at 3.00 to 3.11 Å), 2 Pd at 2.66 Å and 3 Ag (2 at 2.66 and 1 at 2.98 Å)"}, "lowest_mixture_of_other_formulas": [{"formula": "PdZn3", "space_group": "I4/mmm", "share_of_atoms": 0.667, "formation_energy_eV_per_atom": -0.376, "structure_is_from": "the Materials Project"}, {"formula": "Ag6Zn7", "space_group": "R-3m", "share_of_atoms": 0.271, "formation_energy_eV_per_atom": -0.052, "structure_is_from": "Alexandria"}, {"formula": "Ag2Zn", "space_group": "P-62m", "share_of_atoms": 0.062, "formation_energy_eV_per_atom": -0.038, "structure_is_from": "Alexandria"}], "energy_above_that_mixture_meV_per_atom": 49}, "structure": {"cell": {"a": 4.403, "b": 8.952, "c": 4.391}, "sites": [["Pd", "2a", 0, 0, 0], ["Ag", "2c", 0.5, 0, 0.5], ["Zn", "4i", 0, 0.3282, 0], ["Zn", "4j", 0, 0.1674, 0.5]], "relaxed_in": "r²SCAN", "before_relaxation": {"source": "a calculated one from the Alexandria database", "space_group": "Cmmm", "cell": {"a": 4.511, "b": 8.855, "c": 4.526}, "sites": [["Pd", "2a", 0, 0, 0], ["Ag", "2c", 0.5, 0, 0.5], ["Zn", "4i", 0, 0.3299, 0], ["Zn", "4j", 0, 0.1652, 0.5]]}}, "repeats": [{"of": "relaxation and ground state", "report": ["VASP relaxed PdAgZn₄ again in r²SCAN, from our DFT code's structure but with its own starting spins, with VASP's own PAW files and energies of the elements. Our DFT code's values are in brackets.", "It has space group Cmmm, with a = 4.411 Å (4.403 Å), b = 8.939 Å (8.952 Å), c = 4.399 Å (4.391 Å), and no atom shifted by more than 0.003 Å within the cell.", "Formation energy: −0.218 eV per atom (−0.218).", "Volume: 14.45 Å³ per atom (14.42).", "Gap: 0.00 eV (0.00)."], "run_times": {"this_calculation": ["The learned potential PET-OMat, finite-difference Hessian to precondition DFT's relaxation, 2 runs (6 atoms): 8 s each on 4 vCPUs (Intel Xeon)."]}}], "notes_on_the_results": {"notes": ["No lower state came from starting with parallel spins."]}, "run_times": {"relaxation_and_ground_state": ["The learned potential PET-MAD, first guess at the structure, which DFT may not use (6 atoms): 10 s on 4 vCPUs (Intel Xeon).", "Our DFT code, r²SCAN single point, 5 runs (6 atoms): from 7 s (5×5×5 k-mesh, spin-polarised) to 15 s (1,024 k-points) on 4 vCPUs (AMD EPYC), summing to 45 s.", "Our DFT code, r²SCAN relaxation (6 atoms, 448 k-points, 9 steps): 32 s on 4 vCPUs (AMD EPYC).", "Our DFT code, r²SCAN single point with band energies (6 atoms, 640 k-points, bands at 422 k-points): 10 s on 16 vCPUs (AMD EPYC).", "Together these used 8.5 vCPU-minutes."]}}